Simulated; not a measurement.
{"formula": "Hf2TiAl3", "space_group": "P6_3/mmc", "property": "electric field gradients and quadrupole couplings", "method": {"name": "r²SCAN", "program": "dft", "known_error": "In our tests on 74 crystals, none a known magnet or with a U, 83 quadrupole couplings lay typically 10% from the measured ones, but small ones can be far off, and in four salts with nearly degenerate d orbitals Fe's Mössbauer splittings were mostly 1.6 to 3 times too large."}, "notes": ["The gradients are for atoms at rest. Vzz is the tensor's principal value of largest size. A coupling is the size of eQVzz/h, for the isotope's tabulated quadrupole moment Q (Stone, IAEA, INDC(NDS)-0833, 2021).", "Spin–orbit coupling is left out, which can move the gradients at and beside Hf. In our tests it moved some heavy elements' by next to nothing, and Bi's in Bi₂Se₃ by over half.", "The gradients are those of the magnetic state, whose order, uneven filling of the orbitals or slight distortion can give a site a gradient or an asymmetry that the structure's symmetry forbids. Where it makes a site's atoms differ, the largest is given. An NQR line leaves out the hyperfine field of that order, which would split it.", "The remaining notes are on the crystal's structure and ground state.", "r²SCAN can give a metal moments that are too large, or that the real one lacks, and can choose the wrong order."], "caution": "Some of these results are doubtful; see the notes after them.", "structure": {"cell": {"a": 5.353, "c": 8.678}, "sites": [["Hf", "4f", "1/3", "2/3", 0.0523], ["Ti", "2a", 0, 0, 0], ["Al", "6h", 0.8289, 0.6578, 0.25]], "relaxed_in": "r²SCAN", "starting_structure": "a calculated one from the Alexandria database"}, "values": {"sites": {"Hf": {"Vzz_1e21_V_per_m2": 9.56, "asymmetry": 0.0, "isotope": "177Hf", "quadrupole_coupling_size_MHz": 779, "highest_NQR_line_MHz": 167}, "Ti": {"Vzz_1e21_V_per_m2": 3.48, "asymmetry": 0.0, "isotope": "49Ti", "quadrupole_coupling_size_MHz": 20.8, "highest_NQR_line_MHz": 4.46}, "Al": {"Vzz_1e21_V_per_m2": -2.12, "asymmetry": 0.65, "Vzz_axis": "along c", "isotope": "27Al", "quadrupole_coupling_size_MHz": 7.53, "highest_NQR_line_MHz": 2.11}}}, "ground_state": {"method": "r²SCAN", "program": "dft", "energy_above_hull_meV_per_atom": 53, "magnetic_order": "ferromagnetic"}, "notes_on_the_results": {"notes": ["By Löwdin's projections, Al's p orbital along the axis of Vzz holds 0.97 electrons, and the two across it 0.76 each on average. These counts move charge from anions to cations, so they compare only between sites with like neighbours, and to about 0.03 electron. In our tests such counts followed large changes of a gradient, but not always those of about 10%.", "At Hf and Ti, a coarser mesh of k-points may change the gradient by up to a quarter, or by 0.04 × 10²¹ V/m² where it is small."]}, "run_times": {"this_property": ["r²SCAN single point with electric field gradients, 2 runs (12 atoms, spin-polarised): 22 s (486 k-points) and 47 s (1,152 k-points) on 16 vCPUs (AMD EPYC).", "r²SCAN single point (12 atoms, 600 k-points, spin-polarised): 21 s on 16 vCPUs (AMD EPYC).", "Together these used 24 vCPU-minutes."]}}